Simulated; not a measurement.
{"material": "amorphous Si₇₈Ge₁₂Al₁₀ oxide", "nominal_atomic_percent": {"Al": 3.39, "Ge": 4.07, "O": 66.1, "Si": 26.44}, "how_its_cells_were_made": "The learned potential PET-MAD-S 1.6 cooled 6 melts of about 100 atoms (starting temperature 4200 to 4500 K) at 92 to 99 K/ps, with its pressure corrected to DFT's, to 45% of their starting temperature, and then to 300 K in a few ps. VASP, in r²SCAN+rVV10 without spin, then relaxed each glass's atoms and volume at 0 K. Springs kept the hot anions from pairing. So fast a quench leaves more disorder than a real glass has, and the composition may really crystallise or unmix.", "cell": "Number 5 of 5. One cell's values scatter about the glass's.", "atoms_in_the_cell": {"Al": 2, "Ge": 5, "O": 67, "Si": 27}, "structure": {"method": "A learned potential's quench, last relaxed in r²SCAN+rVV10 by our DFT code.", "cubic_cell_side_angstrom": 11.634, "positions_angstrom": {"Al": [[6.78, 10.89, 0.9], [10.25, 1.87, 3.58]], "Ge": [[0.03, 7.13, 2.3], [9.03, 11.03, 6.43], [0.26, 7.2, 5.38], [9.37, 3.45, 1.0], [8.62, 3.27, 9.75]], "O": [[2.4, 10.09, 10.05], [5.78, 0.8, 7.54], [8.27, 4.64, 1.69], [7.29, 2.55, 8.89], [10.21, 6.19, 2.28], [4.06, 2.71, 0.53], [10.35, 2.47, 1.96], [8.51, 5.01, 9.62], [2.72, 3.28, 7.31], [11.01, 8.21, 6.47], [1.41, 6.04, 2.35], [0.77, 6.09, 11.39], [10.1, 6.99, 10.47], [6.54, 5.22, 7.09], [1.19, 1.51, 6.0], [1.42, 10.67, 5.52], [1.42, 3.54, 0.09], [11.52, 8.17, 0.89], [7.59, 7.51, 9.89], [10.09, 2.64, 8.97], [8.64, 7.47, 5.52], [7.22, 9.52, 11.63], [1.13, 2.19, 8.96], [9.2, 4.3, 6.83], [3.46, 9.07, 5.76], [8.2, 7.13, 0.69], [10.48, 4.33, 11.6], [1.9, 6.94, 5.9], [7.79, 4.98, 4.85], [2.45, 8.32, 8.09], [11.08, 5.66, 5.39], [6.12, 0.82, 4.24], [3.18, 3.79, 9.89], [5.88, 0.61, 0.35], [3.35, 5.18, 0.55], [5.65, 7.37, 0.01], [3.73, 11.57, 4.7], [4.23, 0.79, 2.34], [0.25, 4.55, 9.46], [8.06, 10.78, 5.01], [7.39, 10.99, 2.46], [4.81, 10.88, 9.53], [8.38, 0.65, 7.43], [0.14, 7.98, 3.82], [3.32, 0.35, 11.55], [3.57, 7.43, 1.63], [11.45, 0.64, 3.92], [4.11, 2.57, 4.21], [3.18, 7.66, 10.58], [3.7, 1.46, 8.97], [0.12, 3.65, 6.99], [7.12, 2.75, 6.31], [4.51, 4.75, 5.52], [8.45, 2.64, 11.36], [4.32, 9.61, 0.23], [9.26, 6.95, 7.99], [8.62, 1.37, 3.79], [3.62, 5.04, 3.12], [8.9, 9.5, 7.28], [10.54, 3.15, 4.76], [4.29, 6.86, 7.04], [6.06, 6.91, 5.14], [2.01, 3.9, 4.93], [10.7, 11.49, 6.33], [7.77, 6.88, 3.12], [0.63, 8.26, 9.93], [3.45, 11.18, 7.25]], "Si": [[4.17, 7.97, 0.21], [7.16, 7.94, 11.39], [5.33, 5.94, 6.22], [3.02, 10.64, 5.79], [11.55, 3.2, 8.66], [3.73, 10.66, 10.75], [7.57, 0.19, 3.84], [9.42, 8.04, 6.82], [8.62, 6.2, 1.93], [10.51, 4.24, 5.87], [1.57, 3.03, 6.21], [8.87, 6.58, 9.5], [3.04, 3.76, 11.51], [2.7, 2.68, 8.82], [4.57, 1.04, 3.89], [7.64, 4.27, 6.31], [0.34, 4.58, 11.11], [2.97, 5.94, 1.93], [4.47, 0.23, 8.28], [11.51, 7.42, 11.07], [4.43, 1.15, 0.79], [3.58, 4.07, 4.41], [3.03, 7.81, 6.69], [2.18, 8.55, 9.65], [7.14, 1.67, 7.53], [7.58, 6.6, 4.67], [0.33, 0.24, 5.37]]}}, "density": {"method": "The volume that VASP's r²SCAN+rVV10 gave after the learned potential's quench.", "known_error": "It was 4% from the measured density (root mean square) in 45 oxide glasses and dense films.", "g_per_cm3": 2.37}, "thermal_conductivity": {"method": "Calculated by the harmonic theory of Allen and Feldman, in r²SCAN+rVV10 without spin, by our plane-wave PAW DFT code. That relaxed the cell's atoms again at its volume, to 0.003 eV/Å, and found its force constants by perturbation theory, at 500 eV and Γ. They were interpolated to 4×4×4 wavevectors, with the long-ranged forces of the Born charges. A mode's diffusivity sums its couplings to the others by the heat flux, and we gave that sum's delta function a Gaussian's standard deviation of 1.4 meV, which is four spacings of the lower half of the modes. The modes have Bose–Einstein statistics, and the structure is frozen at every temperature. Anharmonicity, the long free paths of sound waves, any electrons' heat and a film's interfaces are left out.", "known_error": "It usually reads low, and it failed its check on films. For about 55 bulk oxide glasses at room temperature, it gave a median 0.8 of the measured value, and 0.65 to 1.1 for eight in ten. About a quarter of those were measured as diffusivities, which we multiplied by our own heat capacities. For 19 oxide and nitride films the median was 0.8 too, but that range was 0.5 to 1.6, and it predicted the changes between one laboratory's films no better than assuming none. In–Zn and In–Ga–Zn oxides read 0.45 to 0.75, and no oxide of Hf or Zr could be checked. Other temperatures are nearly unchecked, and the cold values can be much lower still, as Si₃N₄'s was at 100 K.", "at_300_k_w_per_m_k": 0.851, "along_x_y_and_z_at_300_k_w_per_m_k": [0.906, 0.76, 0.887], "by_temperature_w_per_m_k": {"100 K": 0.458, "150 K": 0.617, "200 K": 0.722, "250 K": 0.796, "300 K": 0.851, "400 K": 0.927, "500 K": 0.975, "600 K": 1.01}}, "dielectric_response": {"method": "Perturbation theory in r²SCAN+rVV10 by our DFT code, on a shifted 2×2×2 mesh, with the ions' part from the harmonic modes at Γ. One soft mode can dominate that part in a cell.", "known_error": "These weren't themselves checked against measurements. In 356 oxide cells both constants were a median 2% above those of a method in VASP, whose static constant erred by about 25% against measured oxides. That one was 1.6 to 1.8 times too high for five of nine films with much La or Zr, and only 0.4 to 0.6 of the four highest measured constants, those of Nb₂O₅, SrTa₂O₆, LaLuO₃ and a bismuth borate.", "electronic_dielectric_constant": 2.17, "static_dielectric_constant": 4.08, "mean_born_charges_e": {"Al": 2.64, "Ge": 3.17, "O": -1.61, "Si": 3.21}}, "notes_on_the_results": {"remarks": ["One melt gave no relaxation. The relaxation stalled."]}, "run_times": ["r²SCAN+rVV10 relaxation, perturbation theory with a field and Allen–Feldman sums in our DFT code (101 atoms): 491 s on 16 vCPUs (AMD EPYC)."]}